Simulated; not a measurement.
{"material": "PtTe on 4H-SiC(0001)", "family": "contacts to silicon carbide", "design": {"semiconductor": "4H-SiC", "face": "(0001)", "contact": "PtTe"}, "name": "PtTe on 4H-SiC(0001)", "semiconductor": "4H-SiC", "semiconductor_face": "(0001)", "contact": "PtTe", "contact_structure": "relaxed from COD 8104022", "contact_space_group": "R-3m", "spin": "none, so any magnetic order is left out", "terminating_element": null, "segregated_element": null, "method": "Periodic cells of alternating semiconductor and contact, each with two interfaces and its own orientation of the contact, which takes the strain. The learned potential PET-MAD chose each cell's endings and arrangement. Our DFT code then relaxed all but the semiconductor's middle in r²SCAN (PAW, 480 eV). A barrier joins r²SCAN's Fermi level to the bulk's HSE06 band edges through the electrostatic potential in that middle, with spin–orbit coupling in the valence edge. It is the named face's, and the interface energy is the mean of that face's and the opposite one's. The interface energy is against the bulk semiconductor and the strained contact, whose strain energy is the learned potential's, at the chemical potentials given, which are in the middle of any range that is left free, and against the pure element for any added atoms. That with no reservoir has each cell at the potentials that favour it least, of those that the two crystals allow. A relaxation has settled once its forces are under 0.12 eV/Å and the next step promises under 0.03 eV, or once they are under 0.35 eV/Å and two steps have gained under 0.03 eV.", "check_against_measurements": {"summary": "This method failed its comparison with measurements on such contacts. Against 8 published barriers of cleanly laid or reacted contacts on bare 6H-SiC, it was 0.39 eV off (root mean square), and 0.18 eV too high on average. Seven more, on oxygen-covered 3C-SiC, were 0.71 eV too low. Over all 15, the difference between two contacts was 0.51 eV off, which is worse than the 0.41 eV of predicting none, and had the right sign in only 12 of 23 pairs that differ by 0.2 eV or more. Most compounds, and interface energies, are unchecked. The calculated gaps are 0.11 to 0.14 eV under the measured ones in Hara's thesis (Kyoto University). So these values are this method's, and aren't known to be a real contact's.", "properties": {}}, "notes": ["with one cell, the barrier is that of the arrangement found, and another search could give a different one", "on this polar face the barrier is rough, as the potential's slope in the semiconductor's middle is followed in a straight line to the face", "every interface is clean and at 0 K; the search lets the outer 3 to 4 Å of each crystal mix, which for a reactive metal can take up most or all of the contact, as that may be only 11 Å thick", "the search is short and can miss the lowest arrangement, and the barriers have no image lowering or band bending", "the k-mesh is shifted to leave out the zone's centre, so states at a band's very edge aren't sampled; a negative barrier means that the Fermi level lies in the band, and its size is rough", "VASP supplied the band edges' small steps from the k-mesh to the true extrema, and the spin–orbit shift", "the search could add or remove outer atoms, so the element that meets the contact needn't be the one that usually ends this face"], "electron_barrier_eV": 1.02, "hole_barrier_eV": 2.11, "hse06_band_gap_eV": 3.14, "interface_energy_J_per_m2": 0.7, "interface_energy_with_no_reservoir_J_per_m2": 1.15, "values_are": "means over the cells", "cells_without_a_result": 0, "barrier_standard_error_eV": 0.27, "barrier_standard_error_is": "from the 0.27 eV by which such a contact's cells usually scatter", "chemical_potentials_against_the_elements_eV": {"Si": -0.36, "C": -0.36, "Pt": -0.38, "Te": -0.38}, "cells": [{"contact_face": "(0001)", "contact_strains_percent": [2.3, 2.3], "area_angstrom2": 57.4, "formula": "C63Pt18Si70Te16", "electron_barrier_eV": 1.02, "hole_barrier_eV": 2.11, "interface_energy_J_per_m2": 0.7, "rough_electron_barrier_at_the_opposite_face_eV": 0.92, "k_mesh": [4, 4, 1], "largest_force_eV_per_angstrom": 0.064, "relaxation_settled": true, "thickest_mixed_layer_angstrom": 0.0, "contact_atoms": 34, "contact_atoms_over_3.6_angstrom_from_the_semiconductors": 20, "structure_from_the_learned_potential": {"lattice_angstrom": [[-1.538, 7.991, 0.0], [-6.152, -5.327, 0.0], [0.63, -2.457, 38.673]], "species": ["Pt", "Te", "Te", "Te", "Te", "Pt", "Pt", "Pt", "Pt", "Pt", "Pt", "Si", "Si", "Si", "Si", "Si", "Si", "Si", "C", "C", "C", "C", "C", "C", "C", "Si", "Si", "Si", "Si", "Si", "Si", "Si", "C", "C", "C", "C", "C", "C", "C", "Si", "Si", "Si", "Si", "Si", "Si", "Si", "C", "C", "C", "C", "C", "C", "C", "Si", "Si", "Si", "Si", "Si", "Si", "Si", "C", "C", "C", "C", "C", "C", "C", "Si", "Si", "Si", "Si", "Si", "Si", "Si", "C", "C", "C", "C", "C", "C", "C", "Si", "Si", "Si", "Si", "Si", "Si", "Si", "C", "C", "C", "C", "C", "C", "C", "Si", "Si", "Si", "Si", "Si", "Si", "Si", "C", "C", "C", "C", "C", "C", "C", "Si", "Si", "Si", "Si", "Si", "Si", "Si", "C", "C", "C", "C", "C", "C", "C", "Si", "Si", "Si", "Si", "Si", "Si", "Si", "C", "C", "C", "C", "C", "C", "C", "Si", "Si", "Si", "Si", "Si", "Si", "Si", "Pt", "Pt", "Pt", "Te", "Te", "Te", "Te", "Te", "Te", "Te", "Te", "Pt", "Pt", "Pt", "Pt", "Pt", "Pt", "Pt", "Pt", "Te", "Te", "Te", "Te"], "cartesian_positions_angstrom": [[-3.92, 1.936, -16.216], [-6.28, 0.715, -16.083], [-5.369, 4.217, -16.024], [-1.455, 2.929, -15.863], [-2.434, -0.335, -15.82], [-3.343, -2.064, -13.847], [-1.538, 1.219, -13.723], [-1.243, 6.14, -13.669], [-4.516, 0.704, -13.654], [-2.893, 3.745, -13.634], [-6.367, 3.528, -13.574], [-4.568, 2.668, -12.382], [-2.872, -0.196, -12.304], [-3.087, 5.604, -12.272], [-0.264, -0.101, -12.218], [-4.92, -2.588, -12.215], [-6.038, -0.324, -12.212], [-1.267, 2.918, -12.194], [-4.608, 2.657, -10.48], [-3.072, -0.025, -10.411], [-3.075, 5.341, -10.396], [-6.136, -0.009, -10.373], [-4.624, -2.677, -10.371], [-0.032, -0.003, -10.365], [-1.533, 2.685, -10.366], [-3.078, 1.765, -9.81], [-6.15, 1.78, -9.801], [-4.608, 4.429, -9.799], [-4.602, -0.897, -9.744], [-1.54, 4.456, -9.741], [-6.161, -3.556, -9.733], [-1.552, -0.893, -9.717], [-3.08, 1.773, -7.91], [-6.148, 1.778, -7.905], [-4.613, 4.431, -7.904], [-4.609, -0.893, -7.869], [-1.54, 4.447, -7.868], [-6.156, -3.555, -7.862], [-1.543, -0.891, -7.852], [-3.079, 3.547, -7.251], [-4.613, 0.889, -7.25], [-6.148, 3.547, -7.247], [-1.546, 0.888, -7.235], [-1.533, 6.221, -7.235], [-6.153, -1.775, -7.232], [-3.076, -1.787, -7.233], [-1.542, 0.89, -5.349], [-3.077, 3.55, -5.358], [-6.152, -1.775, -5.347], [-1.534, 6.218, -5.348], [-3.077, -1.782, -5.347], [-4.613, 0.889, -5.358], [-6.15, 3.55, -5.356], [-6.152, -3.553, -4.722], [-1.539, 4.439, -4.722], [-4.614, -0.887, -4.722], [-6.149, 1.776, -4.721], [-1.539, -0.888, -4.722], [-3.078, 1.777, -4.721], [-4.614, 4.436, -4.721], [-6.152, -3.552, -2.836], [-1.538, 4.44, -2.836], [-4.614, -0.888, -2.836], [-6.152, 1.776, -2.836], [-1.538, -0.888, -2.836], [-3.076, 1.776, -2.836], [-4.614, 4.44, -2.836], [-4.614, -2.664, -2.205], [-6.152, 0.0, -2.205], [-3.076, 0.0, -2.205], [-4.614, 2.664, -2.205], [0.0, 0.0, -2.205], [-1.538, 2.664, -2.205], [-3.076, 5.327, -2.205], [-4.614, -2.664, -0.312], [-6.152, 0.0, -0.312], [-3.076, 0.0, -0.312], [-4.614, 2.664, -0.312], [0.0, 0.0, -0.312], [-1.538, 2.664, -0.312], [-3.076, 5.327, -0.312], [-6.152, -3.552, 0.312], [-1.538, 4.44, 0.312], [-4.614, -0.888, 0.312], [-6.152, 1.776, 0.312], [-1.538, -0.888, 0.312], [-3.076, 1.776, 0.312], [-4.614, 4.44, 0.312], [-6.152, -3.552, 2.199], [-1.538, 4.44, 2.199], [-4.614, -0.888, 2.199], [-6.152, 1.776, 2.199], [-1.538, -0.888, 2.199], [-3.076, 1.776, 2.199], [-4.614, 4.44, 2.199], [-1.538, 0.888, 2.83], [-3.076, 3.552, 2.83], [-6.152, -1.776, 2.83], [-1.538, 6.215, 2.83], [-3.076, -1.776, 2.83], [-4.614, 0.888, 2.83], [-6.152, 3.552, 2.83], [-1.536, 0.89, 4.731], [-3.076, 3.552, 4.73], [-6.15, -1.776, 4.729], [-1.538, 6.216, 4.728], [-3.076, -1.775, 4.732], [-4.614, 0.886, 4.734], [-6.151, 3.552, 4.729], [-6.148, -3.55, 5.349], [-1.536, 4.44, 5.341], [-4.615, -0.892, 5.354], [-6.154, 1.777, 5.346], [-1.537, -0.887, 5.344], [-3.075, 1.776, 5.345], [-4.615, 4.44, 5.345], [-1.532, 4.444, 7.234], [-4.617, 4.438, 7.242], [-1.539, -0.888, 7.242], [-3.073, 1.775, 7.246], [-6.158, 1.785, 7.247], [-6.147, -3.546, 7.25], [-4.619, -0.895, 7.263], [-3.075, 5.319, 7.848], [-3.077, -0.005, 7.852], [-4.614, 2.666, 7.857], [-1.53, 2.673, 7.858], [-6.157, 0.012, 7.864], [-0.009, 0.013, 7.867], [-4.607, -2.677, 7.898], [-3.066, 5.314, 9.733], [-1.532, 2.684, 9.755], [-4.605, 2.66, 9.764], [-3.076, -0.014, 9.776], [-6.153, 0.04, 9.787], [-0.028, 0.03, 9.787], [-4.591, -2.687, 9.829], [-3.059, 1.769, 10.321], [-1.541, -0.923, 10.328], [-4.624, -0.888, 10.356], [-6.165, 1.841, 10.372], [-1.534, 4.455, 10.406], [-4.554, 4.416, 10.472], [-6.172, -3.516, 10.482], [-1.413, 4.551, 12.706], [-4.068, 4.093, 12.775], [-6.358, -3.255, 12.828], [-3.115, 6.558, 12.871], [-2.843, 1.713, 12.863], [-4.979, -0.947, 12.891], [-6.247, 2.682, 12.882], [-3.235, -0.462, 15.924], [-6.337, -3.164, 15.744], [-4.016, 3.6, 15.753], [-7.09, 0.788, 15.817], [-4.039, -2.692, 16.98], [-0.91, -0.052, 16.982], [-4.798, 1.327, 16.954], [-1.72, 3.939, 16.982], [-2.492, 1.72, 18.426], [-5.576, -0.89, 18.422], [-3.234, 5.726, 18.43], [-6.316, 3.057, 18.437], [-3.252, -0.496, 19.653], [-6.326, -3.134, 19.543], [-4.008, 3.508, 19.59], [-7.102, 0.864, 19.657]]}, "structure_relaxed_in_r2scan": {"lattice_angstrom": [[-1.538, 7.991, 0.0], [-6.152, -5.327, 0.0], [0.814, -2.589, 38.614]], "species": ["Pt", "Te", "Te", "Te", "Te", "Pt", "Pt", "Pt", "Pt", "Pt", "Pt", "Si", "Si", "Si", "Si", "Si", "Si", "Si", "C", "C", "C", "C", "C", "C", "C", "Si", "Si", "Si", "Si", "Si", "Si", "Si", "C", "C", "C", "C", "C", "C", "C", "Si", "Si", "Si", "Si", "Si", "Si", "Si", "C", "C", "C", "C", "C", "C", "C", "Si", "Si", "Si", "Si", "Si", "Si", "Si", "C", "C", "C", "C", "C", "C", "C", "Si", "Si", "Si", "Si", "Si", "Si", "Si", "C", "C", "C", "C", "C", "C", "C", "Si", "Si", "Si", "Si", "Si", "Si", "Si", "C", "C", "C", "C", "C", "C", "C", "Si", "Si", "Si", "Si", "Si", "Si", "Si", "C", "C", "C", "C", "C", "C", "C", "Si", "Si", "Si", "Si", "Si", "Si", "Si", "C", "C", "C", "C", "C", "C", "C", "Si", "Si", "Si", "Si", "Si", "Si", "Si", "C", "C", "C", "C", "C", "C", "C", "Si", "Si", "Si", "Si", "Si", "Si", "Si", "Pt", "Pt", "Pt", "Te", "Te", "Te", "Te", "Te", "Te", "Te", "Te", "Pt", "Pt", "Pt", "Pt", "Pt", "Pt", "Pt", "Pt", "Te", "Te", "Te", "Te"], "cartesian_positions_angstrom": [[-3.901, 1.881, -16.237], [-6.025, 0.34, -15.959], [-5.335, 4.152, -15.992], [-1.503, 2.937, -15.876], [-2.361, -0.344, -15.772], [-3.317, -2.089, -13.845], [-1.578, 1.281, -13.738], [-1.227, 6.155, -13.694], [-4.489, 0.628, -13.58], [-2.945, 3.761, -13.638], [-6.391, 3.526, -13.573], [-4.594, 2.641, -12.408], [-2.813, -0.204, -12.257], [-3.061, 5.626, -12.273], [-0.294, -0.084, -12.237], [-4.914, -2.61, -12.23], [-6.091, -0.312, -12.199], [-1.284, 2.982, -12.192], [-4.612, 2.663, -10.487], [-3.062, -0.021, -10.379], [-3.064, 5.35, -10.392], [-6.139, -0.005, -10.357], [-4.626, -2.664, -10.375], [-0.035, 0.002, -10.369], [-1.533, 2.691, -10.36], [-3.081, 1.776, -9.813], [-6.15, 1.789, -9.809], [-4.606, 4.434, -9.816], [-4.601, -0.887, -9.739], [-1.542, 4.459, -9.733], [-6.163, -3.553, -9.739], [-1.544, -0.889, -9.706], [-3.08, 1.779, -7.905], [-6.149, 1.785, -7.902], [-4.612, 4.437, -7.907], [-4.61, -0.889, -7.862], [-1.54, 4.452, -7.857], [-6.156, -3.549, -7.862], [-1.54, -0.888, -7.84], [-3.08, 3.552, -7.253], [-4.614, 0.896, -7.254], [-6.148, 3.554, -7.253], [-1.547, 0.894, -7.239], [-1.531, 6.226, -7.234], [-6.153, -1.771, -7.235], [-3.077, -1.784, -7.237], [-1.543, 0.893, -5.347], [-3.078, 3.552, -5.356], [-6.153, -1.773, -5.346], [-1.533, 6.221, -5.345], [-3.076, -1.781, -5.346], [-4.613, 0.891, -5.357], [-6.151, 3.553, -5.356], [-6.152, -3.55, -4.724], [-1.54, 4.442, -4.724], [-4.613, -0.886, -4.724], [-6.148, 1.779, -4.723], [-1.538, -0.886, -4.724], [-3.079, 1.779, -4.723], [-4.614, 4.437, -4.722], [-6.152, -3.552, -2.836], [-1.538, 4.44, -2.836], [-4.614, -0.888, -2.836], [-6.152, 1.776, -2.836], [-1.538, -0.888, -2.836], [-3.076, 1.776, -2.836], [-4.614, 4.44, -2.836], [-4.614, -2.664, -2.205], [-6.152, 0.0, -2.205], [-3.076, 0.0, -2.205], [-4.614, 2.664, -2.205], [0.0, 0.0, -2.205], [-1.538, 2.664, -2.205], [-3.076, 5.327, -2.205], [-4.614, -2.664, -0.312], [-6.152, 0.0, -0.312], [-3.076, 0.0, -0.312], [-4.614, 2.664, -0.312], [0.0, 0.0, -0.312], [-1.538, 2.664, -0.312], [-3.076, 5.327, -0.312], [-6.152, -3.552, 0.312], [-1.538, 4.44, 0.312], [-4.614, -0.888, 0.312], [-6.152, 1.776, 0.312], [-1.538, -0.888, 0.312], [-3.076, 1.776, 0.312], [-4.614, 4.44, 0.312], [-6.152, -3.552, 2.199], [-1.538, 4.44, 2.199], [-4.614, -0.888, 2.199], [-6.152, 1.776, 2.199], [-1.538, -0.888, 2.199], [-3.076, 1.776, 2.199], [-4.614, 4.44, 2.199], [-1.538, 0.888, 2.83], [-3.076, 3.552, 2.83], [-6.152, -1.776, 2.83], [-1.538, 6.215, 2.83], [-3.076, -1.776, 2.83], [-4.614, 0.888, 2.83], [-6.152, 3.552, 2.83], [-1.534, 0.89, 4.725], [-3.074, 3.554, 4.724], [-6.149, -1.776, 4.723], [-1.536, 6.217, 4.722], [-3.076, -1.775, 4.725], [-4.613, 0.887, 4.729], [-6.151, 3.554, 4.723], [-6.147, -3.549, 5.353], [-1.533, 4.441, 5.343], [-4.614, -0.891, 5.355], [-6.153, 1.78, 5.348], [-1.536, -0.886, 5.344], [-3.072, 1.777, 5.346], [-4.614, 4.44, 5.347], [-1.528, 4.446, 7.226], [-4.612, 4.439, 7.233], [-1.535, -0.888, 7.232], [-3.068, 1.775, 7.236], [-6.155, 1.786, 7.239], [-6.145, -3.546, 7.246], [-4.617, -0.894, 7.254], [-3.07, 5.319, 7.851], [-3.074, -0.005, 7.855], [-4.607, 2.666, 7.858], [-1.528, 2.677, 7.865], [-6.153, 0.016, 7.87], [-0.008, 0.012, 7.872], [-4.602, -2.677, 7.902], [-3.06, 5.312, 9.724], [-1.532, 2.691, 9.754], [-4.598, 2.661, 9.749], [-3.071, -0.014, 9.768], [-6.148, 0.036, 9.784], [-0.022, 0.026, 9.784], [-4.589, -2.688, 9.823], [-3.054, 1.773, 10.328], [-1.539, -0.929, 10.329], [-4.621, -0.893, 10.358], [-6.154, 1.84, 10.37], [-1.531, 4.46, 10.428], [-4.545, 4.41, 10.479], [-6.176, -3.513, 10.488], [-1.399, 4.608, 12.726], [-4.042, 4.066, 12.777], [-6.36, -3.249, 12.828], [-3.15, 6.555, 12.861], [-2.845, 1.666, 12.859], [-4.975, -0.978, 12.89], [-6.253, 2.684, 12.883], [-3.282, -0.47, 15.978], [-6.355, -3.181, 15.732], [-4.049, 3.584, 15.754], [-7.128, 0.77, 15.835], [-4.058, -2.706, 16.99], [-0.942, -0.038, 16.986], [-4.834, 1.342, 16.958], [-1.753, 3.927, 16.997], [-2.527, 1.704, 18.442], [-5.583, -0.882, 18.434], [-3.241, 5.738, 18.447], [-6.353, 3.07, 18.463], [-3.241, -0.515, 19.672], [-6.372, -3.099, 19.538], [-4.027, 3.533, 19.578], [-7.104, 0.879, 19.687]]}}], "notes_on_the_results": {"notes": ["the search could add or remove atoms at the chemical potentials given, as if from a reservoir, and the interface energy includes what that gained; had the two crystals been their only source, with pure elements left over, the same cells would give 1.15 J/m², or less if those elements reacted in turn"]}, "run_times": ["structure search with the learned potential PET-MAD, 2 runs (166 to 167 atoms): 816 to 1,208 s each on 16 vCPUs (AMD EPYC).", "r²SCAN relaxation in our DFT code (167 atoms): 190 s on 16 vCPUs (AMD EPYC).", "r²SCAN single point in our DFT code (167 atoms): 523 s on 16 vCPUs (AMD EPYC)."]}